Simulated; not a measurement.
{"formula": "LaPdGa2", "space_group": "R-3m", "property": "relaxed structure and formation energy", "method": {"name": "r²SCAN", "program": "dft", "known_error": "On alloys and other crystals with few anions or none in our tests, it missed measured formation enthalpies by 0.05 eV per atom and volumes by 1.5% on average. Its competing phases and elements may have used any of our builds. Put on one zero, their energies agreed within 0.13 meV per atom in nine of ten, but about one magnetic run in fifty ended in another state."}, "notes": ["A learned potential took the relaxation's first steps, and DFT finished it. No distortion of lower symmetry was looked for, except any that an order of spins or orbitals brings, so the crystal may be unstable against one.", "The hull is built from a list of measured and predicted phases of these elements, in the same method. Most of those were relaxed by a learned potential and then loosely by DFT, which in a few left the potential's cell as it was.", "In our tests the cohesive energies of 22 transition metals missed by 0.4 eV per atom on average, and a compound carries its elements' errors in proportion.", "The states at the Fermi level are averaged over about 0.1 eV.", "The formation energy is relative to double hcp La, fcc Pd (ferromagnetic in r²SCAN, unlike the real metal; the moments lower that metal by about 10 meV per Pd atom) and α-Ga."], "values": {"formation_energy_eV_per_atom": -0.796, "energy_above_hull_meV_per_atom": 59, "cohesive_energy_eV_per_atom": 4.22, "band_gap_eV": 0.0, "states_at_fermi_level_per_eV_per_atom": 0.46, "unenhanced_sommerfeld_coefficient_mJ_per_K2_per_mol_of_atoms": 1.09, "density_g_per_cm3": 7.45, "volume_Å3_per_atom": 21.44, "magnetic_order": "none", "dimensions_of_bonding": 3, "is_polar": false, "nearest_neighbours_Å": {"Pd–Ga": 2.57, "La–Ga": 3.17}, "neighbours": {"La": "8 Ga (6 at 3.17 and 2 at 3.42 Å) and 6 Pd at 3.66 Å", "Pd": "6 Ga at 2.57 Å and 6 La at 3.66 Å [icosahedron]", "Ga": "3 Pd at 2.57 Å, 3 Ga at 2.86 Å and 4 La (3 at 3.17 and 1 at 3.42 Å)"}, "lowest_mixture_of_other_formulas": [{"formula": "La2Pd3Ga5", "space_group": "Ibam", "share_of_atoms": 0.625, "formation_energy_eV_per_atom": -0.854, "structure_is_from": "Alexandria"}, {"formula": "LaGa2", "space_group": "P6/mmm", "share_of_atoms": 0.188, "formation_energy_eV_per_atom": -0.819, "structure_is_from": "the Materials Project"}, {"formula": "LaPdGa", "space_group": "Pnma", "share_of_atoms": 0.188, "formation_energy_eV_per_atom": -0.89, "structure_is_by_analogy": true}], "energy_above_that_mixture_meV_per_atom": 59}, "structure": {"cell": {"a": 4.281, "c": 16.211}, "sites": [["La", "3a", 0, 0, 0], ["Pd", "3b", 0, 0, 0.5], ["Ga", "6c", 0, 0, 0.2108]], "relaxed_in": "r²SCAN", "before_relaxation": {"source": "a calculated one from the Alexandria database", "space_group": "R-3m", "cell": {"a": 4.326, "c": 16.021}, "sites": [["La", "3a", 0, 0, 0], ["Pd", "3b", 0, 0, 0.5], ["Ga", "6c", 0, 0, 0.2129]]}}, "notes_on_the_results": {"notes": ["Another structure of this formula, one built by analogy with a form of LaNiGa₂, in space group Cmmm, lies 28 meV per atom below the crystal. That structure has a formation energy of −0.824 eV per atom and 21.3 Å³ per atom, and is listed with 8 atoms in its primitive cell. On its own mesh of k-points, that structure's gap is zero in r²SCAN.", "No lower state came from starting with parallel or opposed spins."]}, "run_times": {"relaxation_and_ground_state": ["The learned potential PET-MAD, first guess at the structure, which DFT may not use (4 atoms): 13 s on 4 vCPUs (AMD EPYC).", "r²SCAN single point, 7 runs: from 6 s (4 atoms, 448 k-points, light settings) to 17 s (8 atoms, 256 k-points, spin-polarised, light settings) on 4 vCPUs (Intel Xeon), summing to 65 s.", "r²SCAN single point, 2 runs (8 atoms, spin-polarised, light settings): 13 s (256 k-points) and 14 s (224 k-points) on 16 vCPUs (Intel Xeon).", "r²SCAN relaxation (4 atoms, 500 k-points, 5 steps): 11 s on 4 vCPUs (Intel Xeon).", "r²SCAN relaxation (4 atoms, 2,560 k-points, 4 steps): 17 s on 16 vCPUs (Intel Xeon).", "r²SCAN single point with band energies (4 atoms, 675 k-points, bands at 264 k-points): 21 s on 4 vCPUs (Intel Xeon).", "Together these used 19 vCPU-minutes."]}}